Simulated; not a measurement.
{"formula": "SrPr2Se4", "space_group": "I-42d", "property": "band gap", "method": {"name": "HSE06, without phonons or spin–orbit coupling", "program": "our DFT code", "known_error": "In our tests on six semiconductors with 4f electrons in the core, HSE06's gap was narrower than the measured one, mostly an edge of absorption, by 0.35 eV on average and by up to 0.6."}, "notes": ["Real 4f levels can lie within the gap, and absorb light below it.", "The remaining notes are on the crystal's structure and ground state.", "Pr is calculated as trivalent, with its 4f electrons held in the core, so their moment and levels are left out. Its PAW file is pslibrary's, regenerated with an added f projector that was set by agreement with VASP."], "caution": "The crystal's structure or ground state is in some doubt; see the notes after the results.", "structure": {"cell": {"a": 9.051, "c": 9.042}, "sites": [["Sr", "4a", 0, 0, 0], ["Pr", "8d", 0.3727, 0.25, 0.125], ["Se", "16e", 0.0758, 0.1739, 0.3062]], "relaxed_in": "r²SCAN+rVV10", "starting_structure": "a calculated one from the Materials Project"}, "values": {"band_gap_eV": 2.51, "gap_type": "direct", "valence_top_at": "Γ", "conduction_bottom_at": "Γ", "least_direct_gap_eV": 2.51}, "ground_state": {"method": "r²SCAN+rVV10", "program": "our DFT code", "energy_above_hull_meV_per_atom": 0, "band_gap_eV": 2.1, "magnetic_order_without_4f_moments": "none"}, "notes_on_the_results": {"notes": ["The remaining notes are on the crystal's structure and ground state.", "Learned potentials relaxed some other structures of this formula and put them higher, and DFT didn't calculate them, so one may still be lower."]}, "run_times": {"this_property": ["Our DFT code, HSE06 single point with band energies (14 atoms, 3×3×3 k-mesh, bands at 3 k-points): 99 s on 16 vCPUs (Intel Xeon)."]}}